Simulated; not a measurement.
{"formula": "ScInS3", "space_group": "Cmc2_1", "property": "band gap under pressure", "method": {"name": "r²SCAN+rVV10, from cells of slightly less and more volume with the shape and atoms relaxed, at 0 K", "program": "dft", "known_error": "In our tests of r²SCAN on nine mostly stiff crystals without moments, the gap's dE/d ln V was on average 1.0 eV from the measured one and its dE/dP 7 meV per GPa, though a soft crystal's error per GPa can be many times that."}, "notes": ["Its molecules, chains or layers are only weakly bound to one another, so the modulus, and any slope per GPa, is rough.", "The remaining notes are on the crystal's structure and ground state.", "The gap in r²SCAN+rVV10 is typically 20 to 30% too narrow, by our tests."], "structure": {"cell": {"a": 3.87, "b": 19.009, "c": 6.332}, "sites": [["Sc", "4a", 0, 0.1698, 0], ["In", "4a", 0, 0.3897, 0.0615], ["S", "4a", 0, 0.0602, 0.7466], ["S", "4a", 0, 0.2738, 0.2669], ["S", "4a", 0, 0.3924, 0.682]], "relaxed_in": "r²SCAN+rVV10", "starting_structure": "a calculated one from the Alexandria database"}, "values": {"gap_slope_with_pressure_meV_per_GPa": -84.5, "gap_slope_with_log_volume_eV": 2.95, "least_direct_gap_slope_with_log_volume_eV": 2.46, "hydrostatic_bulk_modulus_GPa": 34.9}, "ground_state": {"method": "r²SCAN+rVV10", "program": "dft", "energy_above_hull_meV_per_atom": 52, "band_gap_eV": 1.98, "magnetic_order": "none"}, "notes_on_the_results": {"notes": ["With 2% less and more volume (steps of 0.02 in ln V), and the shape and atoms relaxed, the pressure changes by +0.79 and −0.61 GPa, which is a bulk modulus of 34.9 GPa. Each 1% of volume changes a by 0.15%, b by 0.70% and c by 0.16%.", "The r²SCAN+rVV10 gap changes by −61 meV when squeezed and by +58 meV when stretched, so dE/d ln V is 2.95 eV and dE/dP is −84.5 meV per GPa.", "The least direct gap changes by −52 meV when squeezed and by +47 meV when stretched, so its dE/d ln V is 2.46 eV and its dE/dP is −70.4 meV per GPa."]}, "run_times": {"this_property": ["r²SCAN+rVV10 relaxation in a fixed cell, 8 runs (10 atoms, 200 k-points): from 13 s (2 steps) to 23 s (6 steps) on 16 vCPUs (AMD EPYC), summing to 2.2 min.", "r²SCAN+rVV10 single point with band energies, 3 runs (10 atoms, 36 k-points, bands at 64 k-points): 7 to 10 s each on 16 vCPUs (AMD EPYC), summing to 26 s.", "Together these used 42 vCPU-minutes."]}}